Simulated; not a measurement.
{"formula": "GaBr2", "space_group": "Pnna", "property": "effective masses", "method": {"name": "r²SCAN+rVV10 without spin–orbit coupling or phonons, as the bare bands' conductivity masses, averaged over each edge's carriers at 300 K", "program": "The DFT code and BoltzTraP2 26.3.1", "known_error": "In our tests against HSE06 with spin–orbit coupling, r²SCAN's mean masses were 8% off for the electrons of 12 semiconductors and 13% off for the holes of nine, which were mostly too light."}, "notes": ["A carrier's mass is the harmonic mean over directions.", "The distance to the next band is the least at one k-point, among the states within 0.1 eV of the edge.", "Coordinates of k are in the reciprocal axes of the conventional cell.", "The remaining notes are on the crystal's structure and ground state.", "The gap of a halide in r²SCAN+rVV10 is typically 25 to 35% too narrow, by our tests."], "caution": "The crystal's structure or ground state is in some doubt; see the notes after the results.", "values": {"electron_mass_mₑ": 0.68, "electron_masses_by_direction_mₑ": {"along b": 0.61, "along a": 0.66, "along c": 0.81}, "electron_density_of_states_mass_mₑ": 0.67, "effective_density_of_conduction_states_at_300_K_per_cm3": 1.4e+19, "conduction_bottom_at": "Γ", "distance_to_the_next_conduction_band_eV": 0.13, "hole_mass_mₑ": 2.8, "hole_masses_by_direction_mₑ": {"along c": 1.6, "along a": 3.4, "along b": 7.1}, "hole_density_of_states_mass_mₑ": 4.6, "effective_density_of_valence_states_at_300_K_per_cm3": 2.5e+20, "valence_top_at": "near k = (0, 0.33, 0)", "distance_to_the_next_valence_band_eV": 0.0}, "structure": {"cell": {"a": 7.51, "b": 9.819, "c": 9.962}, "sites": [["Ga", "4c", 0.25, 0, 0.1808], ["Ga", "4d", 0.6422, 0.25, 0.25], ["Br", "8e", 0.0013, 0.0458, 0.3153], ["Br", "8e", 0.1635, 0.6859, 0.4512]], "relaxed_in": "r²SCAN+rVV10", "starting_structure": "a calculated one from the Materials Project"}, "ground_state": {"method": "r²SCAN+rVV10", "program": "dft", "energy_above_hull_meV_per_atom": 21, "magnetic_order": "none"}, "notes_on_the_results": {"notes": ["The remaining notes are on the crystal's structure and ground state.", "The crystal lies 21 meV per atom above another structure of this formula, one from Alexandria in space group C2/m."]}, "run_times": {"this_property": ["r²SCAN+rVV10 single point with band energies, 7 runs (24 atoms, 3×3×3 k-mesh): from 8 s (bands at 1 k-point) to 64 s (bands at 320 k-points) on 16 vCPUs (AMD EPYC), summing to 4.3 min.", "BoltzTraP2, band interpolation and Boltzmann transport (24 atoms, 6 bands, 444 irreducible k-points): 5 s on 4 vCPUs (Intel Xeon).", "Together these used 69 vCPU-minutes."]}}